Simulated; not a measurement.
{"formula": "Ba3In(BO3)3", "space_group": "R-3", "property": "shifts of the vibrations at Γ with pressure", "method": {"name": "harmonic modes at Γ, from force constants by perturbation theory in r²SCAN, in cells with 2% less and more volume, with the shape and atoms relaxed", "program": "The DFT code, with our own scripts for the modes and their slopes", "known_error": "In our tests on 14 insulators without moments, half of 62 measured slopes, all under 10 cm⁻¹ per GPa, were met within 0.4, and nine in ten within 1.1."}, "notes": ["A Grüneisen parameter is −d ln ν/d ln V, and a slope is that times the frequency over the bulk modulus, both at zero pressure and 0 K.", "In our tests, two codes' Grüneisen parameters differed by up to 0.15 for lines above 170 cm⁻¹, and mostly by up to 0.4 for those from 90 to 150, and none under 90 was compared. For a line near 90 cm⁻¹ that pressure softens fast, they were −5.9 and −4.4.", "Polar modes are taken at their transverse frequencies.", "The remaining notes are on the crystal's structure and ground state.", "The gap in r²SCAN is typically 20 to 30% too narrow, by our tests."], "structure": {"cell": {"a": 12.781, "c": 9.401}, "sites": [["Ba", "18f", 0.0388, 0.4701, 0.3055], ["In", "3a", 0, 0, 0], ["In", "3b", 0, 0, 0.5], ["B", "18f", 0.0553, 0.1864, 0.235], ["O", "18f", 0.0114, 0.2579, 0.1866], ["O", "18f", 0.032, 0.8834, 0.1451], ["O", "18f", 0.0496, 0.1621, 0.3799]], "relaxed_in": "r²SCAN", "starting_structure": "a calculated one from the Materials Project"}, "values": {"highest_mode_slope_cm-1_per_GPa": 5.0, "highest_mode_gruneisen_parameter": 0.33, "least_gruneisen_parameter_of_modes_from_50_cm-1": -0.06, "modes": [{"frequency_cm-1": 76, "symmetry": "Ag", "allowed_in": "Raman", "gruneisen_parameter": 1.9, "slope_cm-1_per_GPa": 1.7, "kinetic_energy_and_motion": "Ba 97%"}, {"frequency_cm-1": 82, "symmetry": "Eu", "allowed_in": "infrared", "gruneisen_parameter": 1.3, "slope_cm-1_per_GPa": 1.2, "kinetic_energy_and_motion": "Ba 85%"}, {"frequency_cm-1": 84, "symmetry": "Eg", "allowed_in": "Raman", "gruneisen_parameter": 1.6, "slope_cm-1_per_GPa": 1.6, "kinetic_energy_and_motion": "Ba 97%"}, {"frequency_cm-1": 87, "symmetry": "Au", "allowed_in": "infrared", "gruneisen_parameter": 2.8, "slope_cm-1_per_GPa": 2.9, "kinetic_energy_and_motion": "Ba 93%"}, {"frequency_cm-1": 94, "symmetry": "Ag", "allowed_in": "Raman", "gruneisen_parameter": 2.3, "slope_cm-1_per_GPa": 2.5, "kinetic_energy_and_motion": "Ba 94%"}, {"frequency_cm-1": 99, "symmetry": "Eu", "allowed_in": "infrared", "gruneisen_parameter": 1.7, "slope_cm-1_per_GPa": 2.0, "kinetic_energy_and_motion": "Ba 72%, In 20%"}, {"frequency_cm-1": 105, "symmetry": "Eg", "allowed_in": "Raman", "gruneisen_parameter": 1.8, "slope_cm-1_per_GPa": 2.3, "kinetic_energy_and_motion": "Ba 94%"}, {"frequency_cm-1": 114, "symmetry": "Au", "allowed_in": "infrared", "gruneisen_parameter": 2.1, "slope_cm-1_per_GPa": 2.8, "kinetic_energy_and_motion": "In 47%, Ba 41%"}, {"frequency_cm-1": 119, "symmetry": "Au", "allowed_in": "infrared", "gruneisen_parameter": 1.2, "slope_cm-1_per_GPa": 1.7, "kinetic_energy_and_motion": "Ba 71%, In 17%"}, {"frequency_cm-1": 123, "symmetry": "Ag", "allowed_in": "Raman", "gruneisen_parameter": 1.4, "slope_cm-1_per_GPa": 2.0, "kinetic_energy_and_motion": "Ba 97%"}, {"frequency_cm-1": 131, "symmetry": "Eu", "allowed_in": "infrared", "gruneisen_parameter": 1.2, "slope_cm-1_per_GPa": 1.8, "kinetic_energy_and_motion": "In 63%, O 21%"}, {"frequency_cm-1": 135, "symmetry": "Eg", "allowed_in": "Raman", "gruneisen_parameter": 1.3, "slope_cm-1_per_GPa": 2.0, "kinetic_energy_and_motion": "Ba 97%"}, {"frequency_cm-1": 153, "symmetry": "Au", "allowed_in": "infrared", "gruneisen_parameter": 1.6, "slope_cm-1_per_GPa": 2.9, "kinetic_energy_and_motion": "In 48%, O 36%"}, {"frequency_cm-1": 160, "symmetry": "Ag", "allowed_in": "Raman", "gruneisen_parameter": 3.0, "slope_cm-1_per_GPa": 5.6, "kinetic_energy_and_motion": "O 90%"}, {"frequency_cm-1": 160, "symmetry": "Eu", "allowed_in": "infrared", "gruneisen_parameter": 1.8, "slope_cm-1_per_GPa": 3.5, "kinetic_energy_and_motion": "Ba 56%, O 23%, In 18%"}, {"frequency_cm-1": 185, "symmetry": "Eg", "allowed_in": "Raman", "gruneisen_parameter": 1.71, "slope_cm-1_per_GPa": 3.7, "kinetic_energy_and_motion": "O 82%; shifts BO₃ groups"}, {"frequency_cm-1": 186, "symmetry": "Au", "allowed_in": "infrared", "gruneisen_parameter": 1.75, "slope_cm-1_per_GPa": 3.8, "kinetic_energy_and_motion": "O 62%, In 17%"}, {"frequency_cm-1": 188, "symmetry": "Eu", "allowed_in": "infrared", "gruneisen_parameter": 1.79, "slope_cm-1_per_GPa": 3.9, "kinetic_energy_and_motion": "O 68%, In 21%"}, {"frequency_cm-1": 191, "symmetry": "Ag", "allowed_in": "Raman", "gruneisen_parameter": 2.36, "slope_cm-1_per_GPa": 5.3, "kinetic_energy_and_motion": "O 90%"}, {"frequency_cm-1": 197, "symmetry": "Eg", "allowed_in": "Raman", "gruneisen_parameter": 2.07, "slope_cm-1_per_GPa": 4.8, "kinetic_energy_and_motion": "O 91%; turns BO₃ groups"}, {"frequency_cm-1": 203, "symmetry": "Au", "allowed_in": "infrared", "gruneisen_parameter": 2.07, "slope_cm-1_per_GPa": 4.9, "kinetic_energy_and_motion": "O 84%"}, {"frequency_cm-1": 205, "symmetry": "Eu", "allowed_in": "infrared", "gruneisen_parameter": 1.76, "slope_cm-1_per_GPa": 4.2, "kinetic_energy_and_motion": "O 83%; shifts BO₃ groups"}, {"frequency_cm-1": 208, "symmetry": "Eu", "allowed_in": "infrared", "gruneisen_parameter": 1.89, "slope_cm-1_per_GPa": 4.6, "kinetic_energy_and_motion": "O 85%; turns BO₃ groups"}, {"frequency_cm-1": 209, "symmetry": "Ag", "allowed_in": "Raman", "gruneisen_parameter": 2.23, "slope_cm-1_per_GPa": 5.5, "kinetic_energy_and_motion": "O 88%"}, {"frequency_cm-1": 213, "symmetry": "Eg", "allowed_in": "Raman", "gruneisen_parameter": 1.74, "slope_cm-1_per_GPa": 4.3, "kinetic_energy_and_motion": "O 92%; turns BO₃ groups"}, {"frequency_cm-1": 228, "symmetry": "Au", "allowed_in": "infrared", "gruneisen_parameter": 1.77, "slope_cm-1_per_GPa": 4.7, "kinetic_energy_and_motion": "O 83%"}, {"frequency_cm-1": 239, "symmetry": "Au", "allowed_in": "infrared", "gruneisen_parameter": 1.48, "slope_cm-1_per_GPa": 4.2, "kinetic_energy_and_motion": "O 67%, In 25%"}, {"frequency_cm-1": 246, "symmetry": "Eg", "allowed_in": "Raman", "gruneisen_parameter": 1.73, "slope_cm-1_per_GPa": 5.0, "kinetic_energy_and_motion": "O 88%; shifts BO₃ groups"}, {"frequency_cm-1": 251, "symmetry": "Ag", "allowed_in": "Raman", "gruneisen_parameter": 1.18, "slope_cm-1_per_GPa": 3.5, "kinetic_energy_and_motion": "O 86%; shifts BO₃ groups"}, {"frequency_cm-1": 261, "symmetry": "Eu", "allowed_in": "infrared", "gruneisen_parameter": 1.09, "slope_cm-1_per_GPa": 3.4, "kinetic_energy_and_motion": "O 73%; shifts BO₃ groups"}, {"frequency_cm-1": 270, "symmetry": "Eg", "allowed_in": "Raman", "gruneisen_parameter": 1.58, "slope_cm-1_per_GPa": 5.0, "kinetic_energy_and_motion": "O 83%, B 16%; shifts BO₃ groups"}, {"frequency_cm-1": 284, "symmetry": "Eg", "allowed_in": "Raman", "gruneisen_parameter": 1.77, "slope_cm-1_per_GPa": 5.9, "kinetic_energy_and_motion": "O 99%; turns BO₃ groups"}, {"frequency_cm-1": 316, "symmetry": "Eu", "allowed_in": "infrared", "gruneisen_parameter": 1.83, "slope_cm-1_per_GPa": 6.8, "kinetic_energy_and_motion": "O 80%; stretches In–O"}, {"frequency_cm-1": 326, "symmetry": "Eu", "allowed_in": "infrared", "gruneisen_parameter": 1.32, "slope_cm-1_per_GPa": 5.0, "kinetic_energy_and_motion": "O 80%, In 16%; stretches In–O"}, {"frequency_cm-1": 328, "symmetry": "Au", "allowed_in": "infrared", "gruneisen_parameter": 1.2, "slope_cm-1_per_GPa": 4.6, "kinetic_energy_and_motion": "O 83%"}, {"frequency_cm-1": 331, "symmetry": "Ag", "allowed_in": "Raman", "gruneisen_parameter": 1.04, "slope_cm-1_per_GPa": 4.0, "kinetic_energy_and_motion": "O 89%"}, {"frequency_cm-1": 373, "symmetry": "Au", "allowed_in": "infrared", "gruneisen_parameter": 1.59, "slope_cm-1_per_GPa": 7.0, "kinetic_energy_and_motion": "O 89%; turns BO₃ groups"}, {"frequency_cm-1": 405, "symmetry": "Ag", "allowed_in": "Raman", "gruneisen_parameter": 1.31, "slope_cm-1_per_GPa": 6.2, "kinetic_energy_and_motion": "O 91%; turns BO₃ groups"}, {"frequency_cm-1": 562, "symmetry": "Eg", "allowed_in": "Raman", "gruneisen_parameter": 0.36, "slope_cm-1_per_GPa": 2.4, "kinetic_energy_and_motion": "O 91%; bends BO₃ groups"}, {"frequency_cm-1": 564, "symmetry": "Eu", "allowed_in": "infrared", "gruneisen_parameter": 0.36, "slope_cm-1_per_GPa": 2.4, "kinetic_energy_and_motion": "O 90%; bends BO₃ groups"}, {"frequency_cm-1": 565, "symmetry": "Au", "allowed_in": "infrared", "gruneisen_parameter": 0.33, "slope_cm-1_per_GPa": 2.2, "kinetic_energy_and_motion": "O 92%; bends BO₃ groups"}, {"frequency_cm-1": 570, "symmetry": "Ag", "allowed_in": "Raman", "gruneisen_parameter": 0.36, "slope_cm-1_per_GPa": 2.4, "kinetic_energy_and_motion": "O 91%; bends BO₃ groups"}, {"frequency_cm-1": 592, "symmetry": "Au", "allowed_in": "infrared", "gruneisen_parameter": 0.29, "slope_cm-1_per_GPa": 2.0, "kinetic_energy_and_motion": "O 90%; bends BO₃ groups"}, {"frequency_cm-1": 594, "symmetry": "Eg", "allowed_in": "Raman", "gruneisen_parameter": 0.29, "slope_cm-1_per_GPa": 2.0, "kinetic_energy_and_motion": "O 91%; bends BO₃ groups"}, {"frequency_cm-1": 595, "symmetry": "Ag", "allowed_in": "Raman", "gruneisen_parameter": 0.3, "slope_cm-1_per_GPa": 2.1, "kinetic_energy_and_motion": "O 89%; bends BO₃ groups"}, {"frequency_cm-1": 603, "symmetry": "Eu", "allowed_in": "infrared", "gruneisen_parameter": 0.31, "slope_cm-1_per_GPa": 2.2, "kinetic_energy_and_motion": "O 90%; bends BO₃ groups"}, {"frequency_cm-1": 753, "symmetry": "Eu", "allowed_in": "infrared", "gruneisen_parameter": -0.06, "slope_cm-1_per_GPa": -0.5, "kinetic_energy_and_motion": "B 79%, O 21%; bends BO₃ groups"}, {"frequency_cm-1": 758, "symmetry": "Au", "allowed_in": "infrared", "gruneisen_parameter": -0.03, "slope_cm-1_per_GPa": -0.3, "kinetic_energy_and_motion": "B 78%, O 22%; bends BO₃ groups"}, {"frequency_cm-1": 763, "symmetry": "Eg", "allowed_in": "Raman", "gruneisen_parameter": -0.02, "slope_cm-1_per_GPa": -0.2, "kinetic_energy_and_motion": "B 78%, O 22%; bends BO₃ groups"}, {"frequency_cm-1": 766, "symmetry": "Ag", "allowed_in": "Raman", "gruneisen_parameter": 0.0, "slope_cm-1_per_GPa": 0.0, "kinetic_energy_and_motion": "B 77%, O 23%; bends BO₃ groups"}, {"frequency_cm-1": 914, "symmetry": "Au", "allowed_in": "infrared", "gruneisen_parameter": 0.28, "slope_cm-1_per_GPa": 3.0, "kinetic_energy_and_motion": "O 98%; stretches B–O symmetrically"}, {"frequency_cm-1": 914, "symmetry": "Eg", "allowed_in": "Raman", "gruneisen_parameter": 0.31, "slope_cm-1_per_GPa": 3.3, "kinetic_energy_and_motion": "O 99%; stretches B–O symmetrically"}, {"frequency_cm-1": 918, "symmetry": "Eu", "allowed_in": "infrared", "gruneisen_parameter": 0.31, "slope_cm-1_per_GPa": 3.3, "kinetic_energy_and_motion": "O 99%; stretches B–O symmetrically"}, {"frequency_cm-1": 922, "symmetry": "Ag", "allowed_in": "Raman", "gruneisen_parameter": 0.29, "slope_cm-1_per_GPa": 3.1, "kinetic_energy_and_motion": "O 99%; stretches B–O symmetrically"}, {"frequency_cm-1": 1167, "symmetry": "Eg", "allowed_in": "Raman", "gruneisen_parameter": 0.39, "slope_cm-1_per_GPa": 5.4, "kinetic_energy_and_motion": "B 76%, O 24%; stretches B–O antisymmetrically"}, {"frequency_cm-1": 1183, "symmetry": "Au", "allowed_in": "infrared", "gruneisen_parameter": 0.38, "slope_cm-1_per_GPa": 5.3, "kinetic_energy_and_motion": "B 76%, O 24%; stretches B–O antisymmetrically"}, {"frequency_cm-1": 1205, "symmetry": "Eu", "allowed_in": "infrared", "gruneisen_parameter": 0.3, "slope_cm-1_per_GPa": 4.2, "kinetic_energy_and_motion": "B 74%, O 26%; stretches B–O antisymmetrically"}, {"frequency_cm-1": 1252, "symmetry": "Eg", "allowed_in": "Raman", "gruneisen_parameter": 0.41, "slope_cm-1_per_GPa": 6.1, "kinetic_energy_and_motion": "B 74%, O 26%; stretches B–O antisymmetrically"}, {"frequency_cm-1": 1262, "symmetry": "Eu", "allowed_in": "infrared", "gruneisen_parameter": 0.5, "slope_cm-1_per_GPa": 7.3, "kinetic_energy_and_motion": "B 73%, O 27%; stretches B–O antisymmetrically"}, {"frequency_cm-1": 1270, "symmetry": "Au", "allowed_in": "infrared", "gruneisen_parameter": 0.4, "slope_cm-1_per_GPa": 6.0, "kinetic_energy_and_motion": "B 74%, O 26%; stretches B–O antisymmetrically"}, {"frequency_cm-1": 1275, "symmetry": "Ag", "allowed_in": "Raman", "gruneisen_parameter": 0.36, "slope_cm-1_per_GPa": 5.3, "kinetic_energy_and_motion": "B 73%, O 27%; stretches B–O antisymmetrically"}, {"frequency_cm-1": 1277, "symmetry": "Ag", "allowed_in": "Raman", "gruneisen_parameter": 0.33, "slope_cm-1_per_GPa": 5.0, "kinetic_energy_and_motion": "B 71%, O 29%; stretches B–O antisymmetrically"}], "bulk_modulus_GPa": 85, "percent_change_of_axes_for_1_percent_of_volume": {"a": 0.41, "c": 0.17}}, "ground_state": {"method": "r²SCAN", "program": "dft", "energy_above_hull_meV_per_atom": 0, "magnetic_order": "none"}, "notes_on_the_results": {"notes": ["A separate calculation of its harmonic spectrum, by frozen waves, found no imaginary mode at its own wavevectors."]}, "run_times": {"this_property": ["r²SCAN relaxation in a fixed cell, 5 runs (32 atoms, 100 k-points): from 16 s (2 steps) to 26 s (5 steps) on 16 vCPUs (AMD EPYC), summing to 1.7 min.", "r²SCAN DFPT Γ-point phonons with their ground state, 3 runs (32 atoms, 3×3×3 k-mesh): 51 to 57 s each on 16 vCPUs (AMD EPYC), summing to 2.7 min.", "Together these used 70 vCPU-minutes."]}}